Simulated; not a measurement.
{"formula": "Ti5Mn7", "space_group": "P-3m1", "property": "plasma frequency and Fermi velocity", "method": {"name": "r²SCAN", "program": "The DFT code and BoltzTraP2 26.3.1", "known_error": "In our tests on 28 metals, its plasma frequencies missed the measured ones by 13% in the median and were mostly too high, most of all in the magnets Fe and FeSn, at 1.7 and 2.6 times the measured."}, "notes": ["BoltzTraP2 interpolated the bands from 1040 irreducible k-points. The sums over the Fermi surface are at 300 K, without spin–orbit coupling. The plasma frequency is Drude's, unscreened. All electrons are taken to have one mean free path λ, which isn't calculated. Correlations that make electrons heavier are left out.", "These are the figures of the magnetic order that is given, and can change much with that order.", "The remaining notes are on the crystal's structure and ground state.", "r²SCAN can give a metal moments that are too large, or that the real one lacks, and can choose the wrong order."], "values": {"plasma_frequency_eV": 2.78, "rms_fermi_velocity_1e5_m_per_s": 2.6, "resistivity_times_mean_free_path_1e-16_ohm_m2": 18.3, "lowest_plasma_frequency_eV": 2.21, "highest_plasma_frequency_eV": 3.03, "resistivity_times_mean_free_path_along_best_axis_1e-16_ohm_m2": 16.3, "resistivity_times_mean_free_path_along_worst_axis_1e-16_ohm_m2": 24.6, "spin_polarisation_of_current_percent": 43}, "structure": {"cell": {"a": 5.081, "c": 7.693}, "sites": [["Ti", "1a", 0, 0, 0], ["Ti", "2d", "1/3", "2/3", 0.0647], ["Ti", "2d", "1/3", "2/3", 0.4388], ["Mn", "1b", 0, 0, 0.5], ["Mn", "6i", 0.1721, 0.8279, 0.7408]], "relaxed_in": "r²SCAN", "starting_structure": "a calculated one from the Materials Project"}, "ground_state": {"method": "r²SCAN", "program": "dft", "energy_above_hull_meV_per_atom": 33, "magnetic_order": "ferrimagnetic"}, "notes_on_the_results": {"notes": ["The plasma frequency is 3.03 eV in the ab plane and 2.21 along c, with a root mean square of 2.78.", "The resistivity times λ is 16.3 × 10⁻¹⁶ Ω m² in the ab plane and 24.6 along c, with a harmonic mean of 18.3.", "The mean plasma frequency is 2.35 eV for the majority spin and 1.49 eV for the minority spin, which add in squares. In these sums the two spins have 0.34 and 0.29 states per eV and atom, with root-mean-square velocities of 2.99 and 2.04 × 10⁵ m/s. With one relaxation time, the current's spin polarisation is 43%, in favour of the majority spin."]}, "run_times": {"this_property": ["r²SCAN single point with band energies, 9 runs (12 atoms, 700 k-points, spin-polarised): from 21 s (bands at 161 k-points) to 41 s (bands at 320 k-points) on 16 vCPUs, summing to 4.8 min.", "BoltzTraP2, band interpolation and Boltzmann transport, 4 runs (12 atoms, 19 bands): from 6 s (54 irreducible k-points) to 16 s (1,040 irreducible k-points) on 4 vCPUs (AMD EPYC), summing to 36 s.", "Together these used 79 vCPU-minutes."]}}